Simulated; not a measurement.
{"formula": "Mn2RuRh9", "space_group": "P4/mmm", "property": "plasma frequency and Fermi velocity", "method": {"name": "r²SCAN", "program": "The DFT code and BoltzTraP2 26.3.1", "known_error": "In our tests on 28 metals, its plasma frequencies missed the measured ones by 13% in the median and were mostly too high, most of all in the magnets Fe and FeSn, at 1.7 and 2.6 times the measured."}, "notes": ["BoltzTraP2 interpolated the bands from 767 irreducible k-points. The sums over the Fermi surface are at 300 K, without spin–orbit coupling. The plasma frequency is Drude's, unscreened. All electrons are taken to have one mean free path λ, which isn't calculated. Correlations that make electrons heavier are left out.", "These are the figures of the magnetic order that is given, and can change much with that order.", "The remaining notes are on the crystal's structure and ground state.", "r²SCAN can give a metal moments that are too large, or that the real one lacks, and can choose the wrong order."], "values": {"plasma_frequency_eV": 4.66, "rms_fermi_velocity_1e5_m_per_s": 3.39, "resistivity_times_mean_free_path_1e-16_ohm_m2": 8.3, "lowest_plasma_frequency_eV": 3.34, "highest_plasma_frequency_eV": 5.19, "resistivity_times_mean_free_path_along_best_axis_1e-16_ohm_m2": 6.8, "resistivity_times_mean_free_path_along_worst_axis_1e-16_ohm_m2": 14.8}, "structure": {"cell": {"a": 3.791, "c": 11.444}, "sites": [["Mn", "2g", 0, 0, 0.3349], ["Ru", "1a", 0, 0, 0], ["Rh", "1c", 0.5, 0.5, 0], ["Rh", "2e", 0, 0.5, 0.5], ["Rh", "2h", 0.5, 0.5, 0.3323], ["Rh", "4i", 0, 0.5, 0.1637]], "relaxed_in": "r²SCAN", "starting_structure": "a calculated one from the Alexandria database"}, "ground_state": {"method": "r²SCAN", "program": "dft", "energy_above_hull_meV_per_atom": 14, "magnetic_order": "antiferromagnetic"}, "notes_on_the_results": {"notes": ["The plasma frequency is 5.19 eV in the ab plane and 3.34 along c, with a root mean square of 4.66. On their own k-mesh, these sums have 0.99 states per eV and atom at the Fermi level.", "The resistivity times λ is 6.80 × 10⁻¹⁶ Ω m² in the ab plane and 14.8 along c, with a harmonic mean of 8.30."]}, "run_times": {"this_property": ["r²SCAN single point with band energies, 8 runs (12 atoms, 486 k-points, spin-polarised): from 21 s (bands at 56 k-points) to 1.7 min (bands at 383 k-points) on 16 vCPUs, summing to 8.6 min.", "BoltzTraP2, band interpolation and Boltzmann transport, 4 runs (12 atoms, 32 bands): from 5 s (56 irreducible k-points) to 15 s (767 irreducible k-points) on 4 vCPUs (AMD EPYC), summing to 32 s.", "Together these used 2.3 vCPU-hours."]}}